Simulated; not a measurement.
{"formula": "Sr7H12At2", "space_group": "P-6", "property": "electric field gradients and quadrupole couplings", "method": {"name": "r²SCAN", "program": "dft", "known_error": "In our tests on 74 crystals, 83 quadrupole couplings of various elements lay typically 10% from the measured ones, and within 25% four times in five, though small ones can be far off."}, "notes": ["The gradients are for atoms at rest. Vzz is the tensor's principal value of largest size. A coupling is the size of eQVzz/h, for the isotope's tabulated quadrupole moment Q (Stone, IAEA, INDC(NDS)-0833, 2021). A site's number counts its element's sites in the structure's order.", "Spin–orbit coupling is left out, which can move the gradients at and beside At. In our tests it moved some heavy elements' by next to nothing, and Bi's in Bi₂Se₃ by over half.", "We haven't compared a gradient at At1 and At2 with measurement, so the known error doesn't cover it.", "Our tests had no ²H.", "The remaining notes are on the crystal's structure and ground state.", "Nearly all the compounds of At from which the hull is built are copies of like elements' compounds, so a missing competing phase is likelier than usual.", "Spin–orbit coupling, left out unless a result names it, is strong in At. In our r²SCAN tests it raised four astatides' formation energies by 0.2 eV per At atom, lowered KAtF₄'s by as much, and narrowed the astatides' gaps by up to 0.9 eV.", "The gap in r²SCAN is typically 20 to 30% too narrow, by our tests.", "With spin–orbit coupling a gap in r²SCAN is usually too narrow, so it needn't be nearer the real one than the gap without."], "structure": {"cell": {"a": 10.293, "c": 4.139}, "sites": [["Sr", "1a", 0, 0, 0], ["Sr", "3j", 0.3978, 0.0823, 0], ["Sr", "3k", 0.0923, 0.7148, 0.5], ["H", "3j", 0.1248, 0.2696, 0], ["H", "3j", 0.4197, 0.3566, 0], ["H", "3k", 0.0507, 0.4388, 0.5], ["H", "3k", 0.2078, 0.1003, 0.5], ["At", "1c", "1/3", "2/3", 0], ["At", "1f", "2/3", "1/3", 0.5]], "relaxed_in": "r²SCAN", "starting_structure": "a guess, made by putting other elements into another crystal's structure, with its cell estimated from like compounds, by learned potentials and a fit to DFT's volumes"}, "values": {"sites": {"Sr1": {"Vzz_1e21_V_per_m2": 2.9, "asymmetry": 0.0, "isotope": "87Sr", "quadrupole_coupling_size_MHz": 21.4, "highest_NQR_line_MHz": 3.56}, "Sr2": {"Vzz_1e21_V_per_m2": 2.39, "asymmetry": 0.16, "isotope": "87Sr", "quadrupole_coupling_size_MHz": 17.6, "highest_NQR_line_MHz": 2.93}, "Sr3": {"Vzz_1e21_V_per_m2": -3.05, "asymmetry": 0.8, "isotope": "87Sr", "quadrupole_coupling_size_MHz": 22.5, "highest_NQR_line_MHz": 3.54}, "H1": {"Vzz_1e21_V_per_m2": -0.058, "asymmetry": 0.33, "Vzz_axis": "along c", "isotope": "2H", "quadrupole_coupling_size_MHz": 0.004, "highest_NQR_line_MHz": 0.0033}, "H2": {"Vzz_1e21_V_per_m2": 0.035, "asymmetry": 0.14, "Vzz_axis": "along c", "isotope": "2H", "quadrupole_coupling_size_MHz": 0.0024, "highest_NQR_line_MHz": 0.0019}, "H3": {"Vzz_1e21_V_per_m2": 0.11, "asymmetry": 0.6, "Vzz_axis": "along c", "isotope": "2H", "quadrupole_coupling_size_MHz": 0.0076, "highest_NQR_line_MHz": 0.0068}, "H4": {"Vzz_1e21_V_per_m2": -0.031, "asymmetry": 0.47, "Vzz_axis": "at right angles to c", "isotope": "2H", "quadrupole_coupling_size_MHz": 0.0021, "highest_NQR_line_MHz": 0.0019}, "At1": {"Vzz_1e21_V_per_m2": -11.6, "asymmetry": 0.0}, "At2": {"Vzz_1e21_V_per_m2": -6.34, "asymmetry": 0.0}}}, "ground_state": {"method": "r²SCAN", "program": "dft", "energy_above_hull_meV_per_atom": 30, "magnetic_order": "none"}, "run_times": {"this_property": ["r²SCAN single point with electric field gradients (21 atoms, 144 k-points): 51 s on 4 vCPUs (Intel Xeon)."]}}